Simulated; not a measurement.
{"formula": "La3ZnAlS7", "space_group": "P6_3", "property": "relaxed structure and formation energy", "method": {"name": "r²SCAN", "program": "dft", "known_error": "On compounds other than oxides and halides in our tests, it missed measured formation enthalpies by 0.06 eV per atom and volumes by 1.6% on average. Its competing phases and elements may have used any of our builds. Put on one zero, their energies agreed within 0.13 meV per atom in nine of ten, but about one magnetic run in fifty ended in another state."}, "notes": ["The hull is built from a list of measured and predicted phases of these elements, in the same method. Most of those were relaxed by a learned potential and then loosely by DFT, which in a few left the potential's cell as it was.", "A label such as S1 counts that element's sites, in the structure's order.", "Our list of phases has no other structure of this formula, so none was compared.", "The gap in r²SCAN is typically 20 to 30% too narrow, by our tests."], "caution": "Some of these results are doubtful; see the notes after them.", "values": {"formation_energy_eV_per_atom": -2.017, "energy_above_hull_meV_per_atom": 7, "cohesive_energy_eV_per_atom": 5.15, "band_gap_eV": 2.72, "gap_is_direct": false, "least_direct_gap_eV": 2.94, "density_g_per_cm3": 4.35, "volume_Å3_per_atom": 23.31, "magnetic_order": "none", "dimensions_of_bonding": 3, "is_polar": true, "nearest_neighbours_Å": {"Al–S": 2.23, "Zn–S": 2.24, "La–S": 2.87}, "neighbours": {"La": "8 S (7 at 2.87 to 3.07 and 1 at 3.46 Å) and 1 Zn at 3.40 Å", "Zn": "3 S at 2.24 Å [ZnS₃ trigonal plane]", "Al": "4 S (1 at 2.23 and 3 at 2.25 Å) [AlS₄ tetrahedron, angles 105 to 113°]", "S1": "1 Al at 2.23 Å and 3 La at 2.96 Å", "S2": "1 Zn at 2.24 Å and 4 La (3 at 2.97 to 3.07 and 1 at 3.46 Å)", "S3": "1 Al at 2.25 Å and 3 La (1 at 2.87, 1 at 2.99 and 1 at 3.06 Å)"}, "shortest_distances_of_other_pairs_Å": {"Zn–Zn": 3.06, "La–Al": 3.68}, "lowest_mixture_of_other_formulas": [{"formula": "La9Al5S21", "space_group": "R3", "share_of_atoms": 0.583, "formation_energy_eV_per_atom": -2.112, "structure_is_from": "the Materials Project"}, {"formula": "La2S3", "space_group": "Pnma", "share_of_atoms": 0.25, "formation_energy_eV_per_atom": -2.517, "structure_is_from": "the Materials Project"}, {"formula": "ZnS", "space_group": "F-43m", "share_of_atoms": 0.167, "formation_energy_eV_per_atom": -0.982, "structure_is_from": "the Materials Project"}], "energy_above_that_mixture_meV_per_atom": 7}, "structure": {"cell": {"a": 10.277, "c": 6.118}, "sites": [["La", "6c", 0.1377, 0.3752, 0], ["Zn", "2a", 0, 0, 0.0635], ["Al", "2b", "1/3", "2/3", 0.4189], ["S", "2b", "1/3", "2/3", 0.7827], ["S", "6c", 0.0927, 0.2486, 0.5334], ["S", "6c", 0.1037, 0.5831, 0.2723]], "relaxed_in": "r²SCAN", "before_relaxation": {"source": "a calculated one from the Materials Project", "space_group": "P6_3", "cell": {"a": 10.283, "c": 5.989}, "sites": [["La", "6c", 0.1295, 0.3719, 0], ["Zn", "2a", 0, 0, 0.259], ["Al", "2b", "1/3", "2/3", 0.4186], ["S", "2b", "1/3", "2/3", 0.7889], ["S", "6c", 0.0804, 0.233, 0.5114], ["S", "6c", 0.1044, 0.589, 0.269]]}}, "notes_on_the_results": {"notes": ["DFT reaches this structure both by itself and after a learned potential has taken the relaxation's first steps. No distortion of lower symmetry was looked for, except any that an order of spins or orbitals brings, so the crystal may be unstable against one.", "The crystal's relaxation moved far from the starting structure.", "Through its 8 S, La shares faces with 2 La, edges with 4 La, 1 Zn and 1 Al, and corners with 6 La, 2 Zn and 2 Al. Through its 3 S, Zn shares edges with 3 La, and corners with 6 La. Through its 4 S, Al shares edges with 3 La, and corners with 6 La.", "The formation energy is relative to double hcp La, hcp Zn, fcc Al and orthorhombic S₈.", "The relaxed crystal is itself among the listed phases, one from the Materials Project, and the Materials Project or the COD lists a sample in its space group.", "No moments survive from a start with parallel spins.", "The band gap is indirect, from a point near k = (0, 0, 0.05) to K. The least direct gap lies at a point near k = (0, 0, 0.19). Here k is in the reciprocal axes of the conventional cell."]}, "run_times": {"relaxation_and_ground_state": ["r²SCAN single point, 3 runs (24 atoms): from 41 s (96 k-points) to 87 s (36 k-points, spin-polarised) on 4 vCPUs (Intel Xeon), summing to 3.1 min.", "r²SCAN relaxation (24 atoms, 36 k-points, 5 steps): 21 s on 16 vCPUs (Intel Xeon).", "r²SCAN relaxation (24 atoms, 16 k-points, 11 steps): 43 s on 4 vCPUs (AMD EPYC 9R45).", "r²SCAN single point with band energies, 2 runs (24 atoms, 36 k-points): 34 s (bands at 25 k-points) and 79 s (bands at 36 k-points) on 4 vCPUs.", "Together these used 28 vCPU-minutes."]}}